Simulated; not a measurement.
{"formula": "YFePdSi2", "space_group": "I-4m2", "property": "magnetocrystalline anisotropy and orbital moments", "method": {"name": "r²SCAN with spin–orbit coupling, in the projected form, by second variation, summed by tetrahedra", "program": "dft", "known_error": "On 20 ferromagnetic metals in our tests, given their measured structures and orders, it had the measured easy direction for 16 and the anisotropy constant within a factor of two for 10, but another order can reverse its sign. r²SCAN has no unique form for spins that can tilt. On 60 random magnets with small cells, in the DFT code but with smearing, older PAW data and coarser k-meshes, the spin–orbit part in its multicollinear form, which we trust less, differed from the projected form's by a median of 21%, and had the other sign for 6. In the projected form, second variation came within 10% of self-consistent runs for 56 of the 58 of those that had both."}, "notes": ["The anisotropy is for 0 K, and includes the dipolar energy. We haven't tested the orbital moments against measurements.", "The remaining notes are on the crystal's structure and ground state.", "r²SCAN puts the magnetic metals Cr, Fe and Co too low in energy beside many of their compounds, so one that has been made can seem unstable, most of all where that element is among its competing phases.", "r²SCAN can give a metal moments that are too large, or that the real one lacks, and can choose the wrong order."], "values": {"anisotropy_constant_MJ_per_m3": -0.56, "anisotropy_energy_meV_per_magnetic_atom": -0.29, "easy_plane_at_right_angles_to": "c", "direction_is_clear_of_the_k_point_error": true, "orbital_moments_μB": {"spins along c": {"Fe": 0.043}, "spins along [1 −1 0]": {"Fe": 0.061}}}, "structure": {"cell": {"a": 4.083, "c": 9.801}, "sites": [["Y", "2a", 0, 0, 0], ["Fe", "2c", 0, 0.5, 0.25], ["Pd", "2d", 0, 0.5, 0.75], ["Si", "4e", 0, 0, 0.377]], "relaxed_in": "r²SCAN", "starting_structure": "a calculated one from the Open Quantum Materials Database"}, "ground_state": {"method": "r²SCAN", "program": "dft", "energy_above_hull_meV_per_atom": 26, "magnetic_order": "antiferromagnetic"}, "notes_on_the_results": {"notes": ["In the calculated order, spins are opposed in all of the Fe–Fe pairs at 4.08 Å and in half at 5.69 Å. The real crystal's pattern can be another.", "Spin–orbit coupling is added to the collinear state by second variation. In r²SCAN the spin moments within atomic spheres are Fe ±2.30 μB.", "The spins lie in the plane at right angles to c. Along c they cost 0.286 meV per magnetic atom more, so K = −0.56 MJ/m³, to within about 0.02 from the k-points and how they are summed. The order has less symmetry than the crystal, and this is for the domain whose spins are reversed by the shortest step along [1 −1 1] and kept by that along [111].", "In meV per magnetic atom, the energy along [1 −1 0] less that along c is made of −0.284 from spin–orbit coupling in second variation with smearing, −0.008 from removing the smearing and +0.006 from the dipolar fields between the atoms (without a sample's shape). Half the change in each element's spin–orbit energy is Y −0.035, Fe −0.199, Pd −0.041, Si −0.002. That splits what two elements cause together equally between them, and would add up to the first part if second order were exact.", "Orbital moments are means over a site's atoms, projected on orthogonalised (Löwdin) atomic orbitals, in second variation, and positive where parallel to the atom's spin.", "The dipolar part is summed over the spin density of the run without spin–orbit coupling. It leaves out each atom's field on itself, taking an atom to be all the points that lie nearest to it.", "In its projected form, r²SCAN sees the spin density only along the direction that is being tested, so a tilt of the spins away from that direction has no exchange field.", "The finest k-mesh has 2,048 points. The directions' energies are summed on it by tetrahedra, which have no smearing but converge more slowly with the k-mesh. The density, the spin and orbital moments and the elements' shares have a Gaussian smearing of 0.1 eV. The PAW data and the cutoff, of 561 eV, are the defaults of the DFT code."]}, "run_times": {"this_property": ["r²SCAN single point (10 atoms, 256 k-points, spin-polarised): 92 s on 4 vCPUs (Intel Xeon).", "NumPy and SciPy, dipolar sum over the spin density: 11 s on 4 vCPUs (Intel Xeon).", "r²SCAN single point with force-theorem magnetic anisotropy, continued from the converged state, 2 runs (10 atoms, 256 k-points, spin-polarised): 2.6 min and 10 min (2,048-point k-mesh for the non-self-consistent bands) on 4 vCPUs (Intel Xeon).", "Together these used 59 vCPU-minutes."]}}